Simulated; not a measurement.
{"formula": "Y4Ti3GeO14", "space_group": "R-3m", "property": "point defect", "of": {"defect": "Mg on Y's site", "site": ["Y", "3a", 0, 0, 0]}, "method": {"name": "DD-RSH-CAM supercell at one k-point, with the atoms held where r²SCAN left them after a search in PBEsol, and corrected for its size", "program": "VASP 6.6.1, with our DFT code for the band gap and the permittivities, and pydefect 0.10.1 for the correction", "known_error": "Four deep acceptors' levels were 0.4 to 1.2 eV deeper than measured."}, "notes": ["VASP then ran DD-RSH-CAM on four of the defect's structures and on the perfect cell, with the atoms held. Those are the states that were stable in r²SCAN or might become so, and the hybrid hasn't tested any other charge. The valence-band top is the perfect cell's highest level, moved by r²SCAN's step from its k-point to the true top, and the gap of 5.7 eV is DD-RSH-CAM's by our DFT code. DD-RSH-CAM's share of exact exchange falls from 100% at short range to 20% at long range, which is the inverse of the crystal's electronic permittivity, and is half way between at 0.3 Å. Where a band edge is made of d levels whose shell isn't full, DD-RSH-CAM's gap can be far too wide: by 1 to 3 eV in the monoxides from MnO to NiO (Liu et al., 2020, J. Phys.: Condens. Matter 32, 015502). In our tests it is 0.7 eV too wide in TiO₂, whose shell is empty, and in LiCoO₂, whose cobalt has no moment, it is 6.5 eV where HSE06 gives 4.2.", "Only the nearest neighbours are listed, so longer bonds may be left out.", "The remaining notes are on the crystal's structure and ground state.", "In a wide-gap oxide of Ti, V, Nb, Ta, Mo or W, the gap in r²SCAN is typically 0 to 15% below the measured edge of absorption, by our tests."], "caution": "Some of these results are doubtful; see the notes after them.", "structure": {"cell": {"a": 7.116, "c": 17.373}, "sites": [["Y", "3a", 0, 0, 0], ["Y", "9d", 0.5, 0, 0.5], ["Ti", "9e", 0.5, 0, 0], ["Ge", "3b", 0, 0, 0.5], ["O", "6c", 0, 0, 0.1255], ["O", "18h", 0.132, 0.868, 0.4435], ["O", "18h", 0.1362, 0.8638, 0.6949]], "relaxed_in": "r²SCAN", "starting_structure": "a guess, made by putting other elements into another crystal's structure, and relaxing or resizing it with learned potentials"}, "values": {"host_band_gap_eV": 5.7, "stable_charges": null, "transition_levels": [{"charges": "+2/0", "above_valence_band_eV": null, "below_conduction_band_eV": null}, {"charges": "0/-1", "above_valence_band_eV": null, "below_conduction_band_eV": null}]}, "ground_state": {"method": "r²SCAN", "program": "our DFT code", "energy_above_hull_meV_per_atom": 6, "magnetic_order": "none"}, "notes_on_the_results": {"notes": ["Charges from +3 to −1 were calculated, in a supercell of 88 atoms whose images lie 10.1 Å apart. There, at one mean-value k-point, away from Γ, VASP relaxed 16 defect structures with PBEsol, and then, with r²SCAN, the best at each charge that the defect held. A relaxation stops, often at its first step in the second functional, once it is predicted to gain under 4 meV more in the first or 8 meV in the second, and that gain is counted. One that runs out of steps may have up to 50 meV left. The size correction (after Kumagai and Oba) uses a static permittivity of 42 to 103 by axis. Of two sites it is on the one that is lowest at a charge of −1, by 0.08 eV in PBEsol. Its other charges were started only there, and on another site its levels may differ.", "The study in r²SCAN has these doubts. The closed shell at a charge of +1 came out unstable beside a stable open one, from whose structure it wasn't started. So a lower form or spin of it may have been missed, and its energy and levels aren't settled. A hole traps itself beside it by 0.41 eV, and in the perfect crystal by 0.52 eV, so the defect hardly binds it, and the energy and levels at a charge of 0 aren't counted. The hybrid ran only on its structures, so a level beside a charge of +1 and 0 isn't settled here either.", "As the Fermi level rises through the gap, the defect's charge seems to go from +2 to 0, then −1. (+2/0) isn't settled, and came out 0.96 eV above the valence-band top and 4.74 eV below the conduction-band bottom. It takes more than one electron at once, but there the charge +1 lies 0.01 eV higher, so near that a negative U isn't shown. (0/−1) isn't settled, and came out 1.28 eV above the valence-band top and 4.42 eV below the conduction-band bottom.", "Counting from the valence-band top, the study from r²SCAN's energies, in HSE06's gap of 4.5 eV, has (+2/0) at 0.39 eV; (0/−1) at 0.41 eV. That puts (+2/0) 4.10 eV and (0/−1) 4.08 eV below HSE06's conduction-band bottom. That study's energy at a charge of 0 isn't plain r²SCAN's, whose self-interaction tends to spread a carrier. The trapped hole's energy is taken from its orbital, as calculated in the same structure without that carrier. Not all of that study's levels are settled.", "At a charge of −1, it has 5 O at 2.00 to 2.30 Å, where Y had 8 O at 2.18 to 2.48 Å (of which 3 O are now 2.93 to 3.23 Å away), and lies 0.5 Å off the site. At a charge of 0, with one unpaired electron and 71% of the atoms' spin on one O, it has 5 O at 2.01 to 2.27 Å, where Y had 8 O at 2.18 to 2.48 Å (of which 3 O are now 2.89 to 3.26 Å away), and lies 0.5 Å off the site. At a charge of +2, with one unpaired electron and 62% of the atoms' spin on one O, it has 6 O at 1.98 to 2.21 Å, where Y had 8 O at 2.18 to 2.48 Å (of which 2 O are now 2.98 to 3.04 Å away), and lies 0.7 Å off the site, and one O atom has moved 1.4 Å towards the defect's site, and two O have formed a bond of 1.42 Å.", "At a charge of +2, DD-RSH-CAM leaves a force of 2.4 eV/Å, net of any in the perfect cell, on an atom, so that state might gain up to some tenths of an eV by relaxing. With self-interaction taken out, the study in r²SCAN traps a hole 0.41 eV from the valence-band top, at a charge of 0. Methods can differ by half an eV or more on such a carrier, even on one structure."]}, "run_times": {"this_property": ["Our DFT code, r²SCAN DFPT permittivity and Born charges with their ground state (22 atoms, 50 k-points, further k-points of its own for the field's response): 19 s on 16 vCPUs (AMD EPYC).", "Our DFT code, RPA@r²SCAN dielectric matrix at one q-point with its ground state (22 atoms, 4 k-points, 1,059 empty bands, 150 eV screening cutoff): 28 s on 16 vCPUs (Intel Xeon).", "Our DFT code, DD-RSH-CAM single point (22 atoms, 3×3×3 k-mesh): 41 s on 16 vCPUs (Intel Xeon).", "Our DFT code, DD-RSH-CAM's screened stand-in single point with band energies (22 atoms, 3×3×3 k-mesh, bands at 2 k-points): 32 s on 16 vCPUs (AMD EPYC).", "Our DFT code, r²SCAN single point (22 atoms, 50 k-points): 5 s on 4 vCPUs (AMD EPYC).", "Our DFT code, HSE06 single point with band energies (22 atoms, 3×3×3 k-mesh, bands at 2 k-points): 47 s on 16 vCPUs (AMD EPYC).", "Our DFT code, r²SCAN single point with band energies (22 atoms, 4×4×4 k-mesh, bands at 4 k-points): 7 s on 4 vCPUs (AMD EPYC).", "Our DFT code, r²SCAN DFPT Γ-point phonons, permittivity and Born charges with their ground state (22 atoms, 50 k-points, further k-points of its own for the field's response): 40 s on 16 vCPUs (AMD EPYC).", "pydefect, finite-size charge corrections, 28 runs: 2 to 4 s each on 4 vCPUs, summing to 69 s.", "Its runs, timed or not, include those on the perfect crystal, and the semilocal search for the defect's structures."]}}